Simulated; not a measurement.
{"material": "amorphous SiO₂/largely crystalline HfO₂ with an oxide layer of 50% Al and 50% Ta", "family": "dipole layers between amorphous silica and largely crystalline hafnia", "design": {"dopant": "Ta", "codopant": "Al", "share": 50}, "added_cations_1e14_per_cm2": {"Al": 3.63, "Ta": 3.63}, "method": "Learned potentials made this structure. NEP89 quenched the two films, and PET-MAD relaxed them, and then, with every mass set to 25 u, melted the middle of the stack at 5000 K, held it at 3200 K for 4.5 ps, cooled it to 1400 K in 9 ps and then to 100 K, and relaxed it. r²SCAN at 500 eV (PAW, Γ point, dipole correction) then relaxed it for up to 12 steps, towards 0.12 eV/Å. Atoms tagged 0 stayed where the potentials put them, and those tagged 2 moved as one body. The undoped stacks' and crystalline oxides' values were calculated beforehand in the DFT code, with the same PAW files. A threshold shift is the vacuum step of a blank, which is the same stack with a layer of HfO₂, less this stack's.", "check_against_measurements": "This method missed its check: for six elements, differences between mean shifts were 0.32 V off, where 0.25 was allowed and predicting no change gives 0.44. That supports a large change's direction, and not its size. The other quantities are unchecked. Measured with Al alone, in other stacks: +40 mV for each 10¹⁴/cm² (Suarez-Segovia et al., IEEE Electron Device Letters), and +0.12 V for 0.56 nm of its oxide (Zheng et al., IEEE Transactions on Electron Devices, 2022).", "limits": "There is no silicon channel, gate metal or fixed charge, and the layer was put at the interface by hand. The potentials have no explicit long-range electrostatics. PET-MAD's energies favour large dipoles more than r²SCAN's do, so it probably exaggerates differences between layers. The slab's free faces can set its gap. The melt's height is fixed by an assumed volume for each oxide, which the added thickness mostly repeats.", "note": "This is one small glass. Its step scatters from glass to glass by 0.6 to 1.2 V, depending on the layer, so only the mean of many is a prediction. A state's shares are as the DFT code divides it among the atoms, and another division would give other shares.", "zero_of_the_shifts": "The blank only adds HfO₂ to HfO₂, which should shift nothing, yet its vacuum step lies 0.26 ± 0.05 V from that of the stack with no layer, for an unknown cause. So the zero of these shifts is unsure by about that much, and those from the blank were mostly more negative than the measured ones.", "threshold_shift_of_all_cells_V": {"mean": 0.101, "standard_error": 0.066, "cells": 125, "mean_from_the_stack_with_no_layer": 0.368}, "r2SCAN": {"vacuum_step_hafnia_less_silica_eV": -0.396, "slab_gap_eV": 4.182, "highest_filled_state_shares": {"Si": 0.0, "O": 0.95, "Hf": 0.05, "Ta": 0.0, "Al": 0.0}, "lowest_empty_state_shares": {"Si": 0.02, "O": 0.36, "Hf": 0.14, "Ta": 0.47, "Al": 0.0}, "threshold_shift_V": -1.077, "largest_force_left_eV_per_angstrom": 0.036, "dopants": {"Al": {"effective_coordination_number": 4.12, "oxygen_bond_angstrom": 1.797, "share_of_its_oxygens_on_Si": 0.25, "share_of_its_oxygens_on_Hf": 0.62}, "Ta": {"effective_coordination_number": 4.3, "oxygen_bond_angstrom": 1.882, "share_of_its_oxygens_on_Si": 0.12, "share_of_its_oxygens_on_Hf": 0.71}}, "Si_O_Si_bridges": 45, "oxygens_on_one_Si": 6, "O_O_bonds": 0}, "structure_from_the_learned_potentials": {"cell_angstrom": [10.5, 10.5, 29.0], "elements": "Si Si O O O O O Si O O Si O O O Si O O O Si O O Si Si O O O O Si O O O O Si O Si O Si O Si O O O O O Si O Si Si Si O O Si Si O O O O O O Si O O O O O Si O Si Si O Si O O O O Hf O Hf Hf Hf O O O O O O Hf Hf Hf O O O Hf Hf Hf O O O O O Hf O O O O Hf Hf O O Hf O Hf O O O Hf Hf O O O Hf Hf O O Hf O Hf Hf O Hf O Hf O O O O O O O O O O O O O O O Ta O O Ta O Al Al O O Ta Al Ta O O O O O O Al O O", "tags": "000111010100000011001001000110110001111011011111100000000101101100010110222122122112112112122112112122221111222212121212121111222122111111112222111111111111111111111111", "positions_angstrom": [[7.484, 8.54, 6.127], [7.099, 0.85, 6.116], [1.597, 6.34, 5.785], [5.702, 0.338, 12.06], [5.452, 4.482, 12.184], [8.436, 10.044, 11.569], [4.735, 9.194, 8.794], [0.102, 6.919, 9.782], [6.748, 2.186, 5.25], [0.385, 0.36, 10.836], [2.865, 2.581, 6.252], [6.34, 3.605, 7.36], [8.898, 7.745, 6.174], [1.711, 3.65, 5.816], [1.023, 4.974, 6.427], [5.766, 0.5, 7.016], [1.63, 4.479, 10.934], [8.098, 4.532, 11.946], [5.43, 6.338, 5.891], [4.28, 2.982, 5.612], [6.854, 2.491, 11.041], [6.027, 9.98, 8.266], [9.657, 0.68, 7.946], [9.828, 5.662, 10.474], [5.428, 6.012, 7.506], [2.886, 7.628, 7.742], [1.308, 4.886, 8.029], [4.604, 3.858, 13.457], [2.982, 4.121, 13.246], [9.919, 5.189, 6.235], [6.595, 0.306, 9.539], [0.528, 2.676, 15.366], [6.574, 5.019, 8.143], [10.076, 2.051, 8.74], [5.82, 3.424, 5.819], [1.945, 2.168, 10.046], [5.92, 1.248, 10.648], [4.701, 2.268, 13.316], [1.749, 4.845, 12.507], [6.456, 7.503, 5.461], [4.556, 1.891, 10.032], [1.706, 6.645, 9.846], [7.07, 8.876, 7.675], [2.056, 6.424, 12.712], [6.705, 4.11, 11.223], [6.532, 4.79, 9.747], [9.674, 4.467, 11.587], [4.302, 0.759, 12.991], [9.593, 9.742, 10.558], [3.097, 2.569, 7.852], [2.08, 8.963, 5.656], [1.762, 10.338, 6.486], [2.645, 7.499, 6.137], [8.332, 1.097, 7.136], [2.472, 10.2, 7.93], [7.482, 9.965, 5.316], [10.321, 6.966, 8.185], [2.571, 9.023, 10.154], [4.007, 6.961, 5.448], [2.089, 5.122, 9.473], [9.887, 4.792, 17.708], [2.395, 1.121, 5.732], [9.313, 10.018, 8.998], [3.531, 4.356, 9.475], [0.201, 0.15, 6.816], [9.241, 6.435, 7.064], [7.943, 5.784, 7.756], [0.365, 1.959, 10.178], [3.154, 8.936, 8.664], [10.239, 8.26, 10.622], [3.336, 2.715, 9.403], [5.884, 4.93, 5.163], [5.556, 4.183, 21.82], [5.559, 7.684, 21.814], [8.084, 0.69, 22.014], [0.24, 7.586, 19.709], [8.081, 7.688, 22.011], [4.3, 0.683, 23.398], [7.506, 9.342, 18.276], [9.55, 4.186, 23.409], [2.83, 7.68, 22.005], [3.772, 1.878, 16.311], [6.419, 7.418, 18.118], [0.309, 0.696, 21.816], [3.294, 7.524, 15.207], [1.618, 6.036, 20.134], [4.301, 4.181, 23.403], [8.123, 1.975, 18.627], [1.578, 0.743, 19.439], [5.59, 2.435, 23.777], [4.162, 10.393, 14.328], [0.306, 4.183, 21.826], [9.55, 7.686, 23.398], [8.196, 5.998, 18.47], [0.406, 4.199, 19.644], [3.15, 2.429, 23.832], [5.189, 4.281, 14.873], [8.925, 7.958, 18.851], [0.342, 9.438, 23.76], [6.717, 2.481, 20.071], [1.718, 9.434, 22.293], [0.308, 7.682, 21.816], [2.834, 0.686, 22.007], [3.151, 9.431, 23.818], [6.908, 4.399, 17.709], [2.088, 3.0, 16.671], [5.462, 4.233, 19.382], [2.006, 4.305, 18.283], [8.4, 5.941, 23.831], [9.553, 0.687, 23.401], [5.561, 0.693, 21.818], [1.714, 2.433, 22.306], [8.697, 0.203, 19.072], [5.589, 9.434, 23.765], [3.417, 0.14, 19.268], [6.966, 5.936, 22.303], [5.137, 0.924, 19.675], [8.081, 4.187, 22.023], [4.221, 5.652, 20.102], [3.151, 5.936, 23.829], [5.264, 7.444, 19.782], [6.968, 9.438, 22.302], [1.591, 2.532, 20.272], [8.663, 1.786, 16.713], [7.57, 10.292, 13.398], [6.184, 0.765, 17.888], [4.299, 7.681, 23.393], [1.714, 5.931, 22.305], [8.403, 9.437, 23.829], [4.671, 7.193, 16.688], [0.34, 5.938, 23.777], [6.966, 2.437, 22.308], [3.68, 7.559, 18.534], [8.963, 1.152, 13.838], [6.167, 9.392, 19.983], [6.344, 6.538, 15.644], [6.794, 5.904, 20.095], [9.563, 5.812, 19.95], [1.151, 9.342, 20.093], [1.255, 1.554, 17.708], [8.402, 2.436, 23.837], [5.59, 5.935, 23.77], [0.342, 2.433, 23.78], [2.83, 4.182, 22.02], [4.367, 5.346, 17.582], [3.074, 0.671, 12.008], [8.049, 3.979, 15.084], [0.257, 6.038, 16.511], [7.793, 9.165, 16.406], [1.054, 7.071, 17.833], [9.197, 2.482, 15.141], [10.0, 2.938, 11.095], [6.604, 4.732, 15.839], [1.992, 9.982, 11.445], [7.757, 8.464, 13.901], [0.154, 4.642, 12.909], [1.877, 7.714, 14.031], [7.748, 7.699, 15.479], [5.054, 0.479, 16.034], [1.555, 4.961, 15.786], [4.316, 2.686, 19.238], [4.879, 9.25, 16.66], [0.345, 7.369, 14.971], [8.807, 6.573, 16.401], [1.58, 9.171, 12.945], [2.959, 5.815, 18.8], [9.478, 2.888, 19.581], [6.514, 0.75, 14.915]]}, "structure_after_r2SCAN": {"cell_angstrom": [10.5, 10.5, 29.0], "elements": "Si Si O O O O O Si O O Si O O O Si O O O Si O O Si Si O O O O Si O O O O Si O Si O Si O Si O O O O O Si O Si Si Si O O Si Si O O O O O O Si O O O O O Si O Si Si O Si O O O O Hf O Hf Hf Hf O O O O O O Hf Hf Hf O O O Hf Hf Hf O O O O O Hf O O O O Hf Hf O O Hf O Hf O O O Hf Hf O O O Hf Hf O O Hf O Hf Hf O Hf O Hf O O O O O O O O O O O O O O O Ta O O Ta O Al Al O O Ta Al Ta O O O O O O Al O O", "tags": "000111010100000011001001000110110001111011011111100000000101101100010110222122122112112112122112112122221111222212121212121111222122111111112222111111111111111111111111", "positions_angstrom": [[7.484, 8.54, 6.127], [7.099, 0.85, 6.116], [1.597, 6.34, 5.785], [5.659, 0.441, 12.023], [5.413, 4.598, 12.125], [8.422, 10.194, 11.545], [4.735, 9.194, 8.794], [0.08, 6.963, 9.787], [6.748, 2.186, 5.25], [0.376, 0.406, 10.79], [2.865, 2.581, 6.252], [6.34, 3.605, 7.36], [8.898, 7.745, 6.174], [1.711, 3.65, 5.816], [1.023, 4.974, 6.427], [5.766, 0.5, 7.016], [1.613, 4.539, 10.958], [8.065, 4.59, 11.927], [5.43, 6.338, 5.891], [4.28, 2.982, 5.612], [6.841, 2.553, 11.024], [6.027, 9.98, 8.266], [9.657, 0.68, 7.946], [9.799, 5.704, 10.457], [5.428, 6.012, 7.506], [2.886, 7.628, 7.742], [1.308, 4.886, 8.029], [4.553, 3.994, 13.399], [2.94, 4.321, 13.273], [9.919, 5.189, 6.235], [6.579, 0.342, 9.521], [0.478, 2.968, 15.23], [6.574, 5.019, 8.143], [10.076, 2.051, 8.74], [5.82, 3.424, 5.819], [1.921, 2.256, 10.028], [5.909, 1.315, 10.608], [4.582, 2.418, 13.152], [1.672, 4.962, 12.524], [6.456, 7.503, 5.461], [4.564, 1.963, 9.981], [1.679, 6.682, 9.836], [7.07, 8.876, 7.675], [1.858, 6.559, 12.658], [6.675, 4.169, 11.213], [6.516, 4.828, 9.734], [9.633, 4.513, 11.561], [4.226, 0.888, 12.895], [9.565, 9.798, 10.555], [3.097, 2.569, 7.852], [2.08, 8.963, 5.656], [1.762, 10.338, 6.486], [2.645, 7.499, 6.137], [8.332, 1.097, 7.136], [2.472, 10.2, 7.93], [7.482, 9.965, 5.316], [10.321, 6.966, 8.185], [2.555, 9.018, 10.143], [4.007, 6.961, 5.448], [2.055, 5.156, 9.486], [9.688, 5.074, 17.585], [2.395, 1.121, 5.732], [9.297, 10.018, 8.983], [3.507, 4.412, 9.463], [0.201, 0.15, 6.816], [9.241, 6.435, 7.064], [7.943, 5.784, 7.756], [0.353, 2.007, 10.173], [3.154, 8.936, 8.664], [10.195, 8.304, 10.621], [3.321, 2.776, 9.394], [5.884, 4.93, 5.163], [5.304, 4.527, 21.657], [5.307, 8.028, 21.65], [7.832, 1.034, 21.851], [0.015, 7.939, 19.56], [7.829, 8.032, 21.848], [4.048, 1.027, 23.234], [7.312, 9.693, 18.11], [9.298, 4.53, 23.246], [2.578, 8.024, 21.841], [3.637, 2.153, 16.137], [6.226, 7.739, 17.964], [0.057, 1.04, 21.653], [3.162, 7.753, 15.09], [1.396, 6.381, 19.979], [4.049, 4.525, 23.24], [7.905, 2.367, 18.45], [1.4, 1.08, 19.304], [5.338, 2.779, 23.614], [4.026, 10.568, 14.24], [0.054, 4.527, 21.663], [9.298, 8.03, 23.235], [7.99, 6.329, 18.355], [0.192, 4.526, 19.494], [2.898, 2.773, 23.669], [5.179, 4.394, 14.799], [8.701, 8.313, 18.722], [0.09, 9.782, 23.597], [6.48, 2.823, 19.91], [1.466, 9.778, 22.13], [0.056, 8.026, 21.652], [2.582, 1.03, 21.844], [2.899, 9.775, 23.655], [6.773, 4.665, 17.567], [1.996, 3.327, 16.541], [5.214, 4.566, 19.218], [1.793, 4.681, 18.112], [8.148, 6.285, 23.668], [9.301, 1.031, 23.238], [5.309, 1.037, 21.655], [1.462, 2.777, 22.143], [8.465, 0.583, 18.888], [5.338, 9.778, 23.602], [3.235, 0.461, 19.136], [6.714, 6.28, 22.14], [4.945, 1.264, 19.52], [7.83, 4.531, 21.86], [3.996, 5.997, 19.961], [2.9, 6.28, 23.666], [5.049, 7.785, 19.624], [6.717, 9.782, 22.138], [1.372, 2.878, 20.104], [8.583, 2.117, 16.572], [7.504, 10.516, 13.36], [5.999, 1.107, 17.712], [4.047, 8.025, 23.23], [1.462, 6.275, 22.142], [8.151, 9.781, 23.666], [4.53, 7.463, 16.558], [0.088, 6.282, 23.614], [6.714, 2.781, 22.145], [3.478, 7.865, 18.351], [8.888, 1.407, 13.761], [5.963, 9.732, 19.808], [6.192, 6.784, 15.497], [6.56, 6.24, 19.932], [9.356, 6.161, 19.801], [0.943, 9.683, 19.926], [1.15, 1.903, 17.568], [8.15, 2.78, 23.674], [5.338, 6.279, 23.606], [0.09, 2.777, 23.617], [2.578, 4.526, 21.857], [4.199, 5.623, 17.471], [3.049, 0.738, 11.863], [8.023, 4.306, 14.948], [0.072, 6.313, 16.409], [7.637, 9.465, 16.236], [0.83, 7.401, 17.697], [9.146, 2.788, 15.005], [9.968, 2.991, 11.064], [6.558, 5.0, 15.713], [1.963, 10.031, 11.386], [7.639, 8.662, 13.768], [0.082, 4.679, 12.896], [1.697, 7.861, 13.98], [7.59, 7.962, 15.362], [4.917, 0.749, 15.91], [1.402, 5.329, 15.586], [4.085, 3.012, 19.046], [4.756, 9.523, 16.561], [0.123, 7.675, 14.903], [8.61, 6.858, 16.319], [1.466, 9.314, 12.886], [2.742, 6.16, 18.669], [9.242, 3.237, 19.452], [6.37, 1.02, 14.774]]}, "run_times": ["melt and quench of 2 cells with the learned potential PET-MAD, 64 runs (168 atoms): 2,241 to 5,120 s each on 4 vCPUs (AMD EPYC, Intel Xeon).", "r²SCAN relaxation, 128 runs (168 atoms): 85 to 1,260 s each on 16 vCPUs (AMD EPYC, Intel Xeon).", "HSE06 single point, 3 runs (168 atoms): 426 to 1,190 s each on 16 vCPUs (AMD EPYC, Intel Xeon)."]}